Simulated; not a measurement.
{"formula": "EuIn2", "space_group": "P6_3/mmc", "property": "relaxed structure and formation energy", "method": {"name": "r²SCAN", "program": "dft", "known_error": "On alloys and other crystals with few anions or none in our tests, it missed measured formation enthalpies by 0.05 eV per atom and volumes by 1.5% on average. Its competing phases and elements may have used one too. Put on one zero, their energies agreed within 0.13 meV per atom in nine of ten, but about one magnetic run in fifty ended in another state."}, "notes": ["A learned potential took the relaxation's first steps, and DFT finished it. No distortion of lower symmetry was looked for, except any that an order of spins or orbitals brings, so the crystal may be unstable against one.", "The hull is built from a list of measured and predicted phases of these elements, in the same method. Most of those were relaxed by a learned potential and then loosely by DFT, which in a few left the potential's cell as it was.", "The states at the Fermi level are averaged over about 0.1 eV.", "r²SCAN puts Eu's filled 4f levels too high, which narrows the gap of a compound of divalent Eu or closes it, and its volume can be 5% too small.", "r²SCAN can choose the wrong magnetic order in a metal."], "structure": {"cell": {"a": 4.989, "c": 7.838}, "sites": [["Eu", "2b", 0, 0, 0.25], ["In", "4f", "1/3", "2/3", 0.0453]], "relaxed_in": "r²SCAN", "before_relaxation": {"source": "a measured one from the Crystallography Open Database", "space_group": "P6_3/mmc", "cell": {"a": 4.975, "c": 7.869}, "sites": [["Eu", "2b", 0, 0, 0.25], ["In", "4f", "1/3", "2/3", 0.046]]}}, "values": {"formation_energy_eV_per_atom": -0.647, "energy_above_hull_meV_per_atom": 0, "cohesive_energy_eV_per_atom": 2.97, "band_gap_eV": 0.0, "states_at_fermi_level_per_eV_per_atom": 0.16, "unenhanced_sommerfeld_coefficient_mJ_per_K2_per_mol_of_atoms": 0.37, "density_g_per_cm3": 7.5, "volume_Å3_per_atom": 28.16, "magnetic_order": "ferromagnetic", "kind_of_order_is_decided_in_this_method": true, "net_moment_μB_per_formula_unit": 7.03, "dimensions_of_bonding": 3, "is_polar": false, "nearest_neighbours_Å": {"In–In": 2.97, "Eu–In": 3.3}, "neighbours": {"Eu": "12 In (6 at 3.30 and 6 at 3.70 Å) and 2 Eu at 3.92 Å", "In": "4 In (3 at 2.97 and 1 at 3.21 Å) and 6 Eu (3 at 3.30 and 3 at 3.70 Å)"}, "lowest_mixture_of_other_formulas": [{"formula": "Eu5In9", "space_group": "Cmcm", "share_of_atoms": 0.778, "formation_energy_eV_per_atom": -0.604, "structure_is_by_analogy": true}, {"formula": "EuIn3", "space_group": "Pm-3m", "share_of_atoms": 0.222, "formation_energy_eV_per_atom": -0.495, "structure_is_from": "the Materials Project"}], "energy_above_that_mixture_meV_per_atom": -67}, "measured": ["Measured at an unlisted temperature: a = 4.975 Å and c = 7.869 Å (Iandelli, Zeitschrift für anorganische und allgemeine Chemie 330, 221, 1964; COD 1524594). The relaxed volume is 0.2% larger. In the measured cell, the relaxed fractional coordinates put every atom within 0.01 Å of its measured place.", "The measured melting point is 1253 K, from the phase diagram (assessed by the Alloy Phase Diagram Program).", "Measured: volume 28.11 Å³/atom (diffraction)."], "notes_on_the_results": {"notes": ["The formation energy is relative to distorted bcc Eu (antiferromagnetic in r²SCAN) and tetragonal In.", "Learned potentials relaxed some other structures of this formula and put them higher, and DFT didn't calculate them, so one may still be lower. The nearest are in space groups Imma and P6/mmm, and are estimated to lie about 30 and 65 meV per atom higher.", "The relaxed crystal is itself among the listed phases, one from the Materials Project, and the Materials Project or the COD lists a sample in its space group.", "Its electrons could fill whole bands, but these overlap the next by at least 0.82 eV."]}, "run_times": {"relaxation_and_ground_state": ["r²SCAN single point, 7 runs (6 atoms, spin-polarised): from 5 s (75 k-points) to 19 s (700 k-points) on 4 vCPUs (AMD EPYC), summing to 83 s.", "r²SCAN single point, 6 runs (12 atoms, spin-polarised): from 7 s (160 k-points, light settings) to 25 s (400 k-points) on 16 vCPUs (AMD EPYC), summing to 83 s.", "r²SCAN relaxation, 2 runs (spin-polarised, 5 steps): 10 s (6 atoms, 320 k-points) and 13 s (12 atoms, 192 k-points) on 16 vCPUs (AMD EPYC).", "r²SCAN single point with band energies (6 atoms, 800 k-points, bands at 129 k-points, spin-polarised): 17 s on 16 vCPUs (AMD EPYC).", "Together these used 38 vCPU-minutes."]}}